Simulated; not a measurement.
{"formula": "Cs4LaCe3S8", "space_group": "R-3m", "property": "relaxed structure and formation energy", "method": {"name": "r²SCAN+rVV10", "program": "dft"}, "notes": ["A learned potential took the relaxation's first steps, and DFT finished it. No distortion of lower symmetry was looked for, except any that an order of spins or orbitals brings, so the crystal may be unstable against one.", "The hull is built from a list of measured and predicted phases of these elements, in the same method. Most of those were relaxed by a learned potential and then loosely by DFT, which in a few left the potential's cell as it was.", "A label such as Cs1 counts that element's sites, in the structure's order.", "The formation energy is relative to bcc Cs, double hcp La, fcc Ce and orthorhombic S₈.", "Our list of phases has no other structure of this formula, so none was compared.", "r²SCAN leaves the 4f electron of trivalent Ce at the Fermi level, which can make an insulator a metal. A partly filled 4f shell has several states in r²SCAN, and a calculation can end in one that is up to 0.1 eV per atom above the lowest.", "Beside the open 4f shell of trivalent Ce, Eu or Yb, the gap in r²SCAN+rVV10 usually opens at the 4f levels, and was 4 to 8 times too narrow in our tests on five oxides.", "r²SCAN+rVV10 can choose the wrong magnetic order, or give one to a crystal that really has none.", "The moment on Ce is the spin alone, without the orbital moment, which opposes the spin and is usually larger."], "caution": "Some of these results are doubtful; see the notes after them.", "values": {"formation_energy_eV_per_atom": -2.145, "energy_above_hull_meV_per_atom": 3, "cohesive_energy_eV_per_atom": 4.96, "band_gap_eV": 0.68, "density_g_per_cm3": 4.41, "volume_Å3_per_atom": 31.7, "magnetic_order": "ferromagnetic", "kind_of_order_is_decided_in_this_method": false, "net_moment_μB_per_formula_unit": 3.0, "dimensions_of_bonding": 3, "is_polar": false, "nearest_neighbours_Å": {"Ce–S": 2.88, "La–S": 2.91, "Cs–S": 3.5}, "neighbours": {"Cs1": "6 S at 3.50 Å", "Cs2": "6 S at 3.52 Å", "La": "6 S at 2.91 Å [LaS₆ octahedron, angles 85 to 95°]", "Ce": "6 S (4 at 2.88 and 2 at 2.89 Å) [CeS₆ octahedron, angles 85 to 95°]", "S1": "3 Ce at 2.89 Å and 3 Cs at 3.52 Å", "S2": "2 Ce at 2.88 Å, 1 La at 2.91 Å and 3 Cs (1 at 3.50 and 2 at 3.52 Å)"}, "lowest_mixture_of_other_formulas": [{"formula": "CsCeS2", "space_group": "P6_3/mmc", "share_of_atoms": 0.75, "formation_energy_eV_per_atom": -2.132, "structure_is_by_analogy": true}, {"formula": "CsLaS2", "space_group": "P6_3/mmc", "share_of_atoms": 0.25, "formation_energy_eV_per_atom": -2.196, "structure_is_by_analogy": true}], "energy_above_that_mixture_meV_per_atom": 3}, "structure": {"cell": {"a": 8.542, "c": 24.077}, "sites": [["Cs", "3a", 0, 0, 0], ["Cs", "9e", 0.5, 0, 0], ["La", "3b", 0, 0, 0.5], ["Ce", "9d", 0.5, 0, 0.5], ["S", "6c", 0, 0, 0.2291], ["S", "18h", 0.1654, 0.8346, 0.1039]], "relaxed_in": "r²SCAN+rVV10", "before_relaxation": {"source": "a calculated one from the Alexandria database", "space_group": "R-3m", "cell": {"a": 8.592, "c": 24.183}, "sites": [["Cs", "3a", 0, 0, 0], ["Cs", "9e", 0.5, 0, 0], ["La", "3b", 0, 0, 0.5], ["Ce", "9d", 0.5, 0, 0.5], ["S", "6c", 0, 0, 0.2281], ["S", "18h", 0.1649, 0.8351, 0.1048]]}}, "notes_on_the_results": {"notes": ["The lowest orders that were compared lie within 1 meV per magnetic atom of each other, so in this method the crystal would order only below about 10 K, if at all, unless other pairs of spins couple more strongly.", "Through its 6 S, La shares edges with 6 Ce. Through its 6 S, Ce shares edges with 2 La and 4 Ce. That count leaves out Cs.", "The magnetic order is undecided, since the lowest states are too close to rank with confidence.", "Whether the band gap is direct is left open, since the calculated cell is nearly 4 copies of a smaller one, whose bands it folds together."], "on_the_method": {"known_error": "On compounds with a large volume per atom in our tests, it missed measured formation enthalpies by 0.06 eV per atom and volumes by 1.7% on average. Its competing phases and elements may have used any of our builds. Put on one zero, their energies agreed within 0.13 meV per atom in nine of ten, but about one magnetic run in fifty ended in another state."}}, "run_times": {"relaxation_and_ground_state": ["The learned potential PET-MAD, first guess at the structure, which DFT may not use (16 atoms): 13 s on 4 vCPUs (AMD EPYC).", "r²SCAN+rVV10 single point, 4 runs (16 atoms, spin-polarised): from 99 s (25 k-points, light settings) to 4.6 min (25 k-points) on 4 vCPUs (Intel Xeon), summing to 10 min.", "r²SCAN+rVV10 single point, 6 runs (spin-polarised): from 36 s (32 atoms, 16 k-points, light settings) to 7.8 min (32 atoms, 54 k-points) on 16 vCPUs, summing to 14 min.", "r²SCAN+rVV10 relaxation (16 atoms, 50 k-points, spin-polarised, 5 steps): 1.8 min on 16 vCPUs (AMD EPYC).", "r²SCAN+rVV10 single point (16 atoms, 25 k-points, light settings): 15 s on 4 vCPUs (Intel Xeon).", "r²SCAN+rVV10 single point with band energies, 2 runs (16 atoms, 108 k-points, spin-polarised): 95 s (bands at 3 k-points) and 2.5 min (bands at 48 k-points) on 16 vCPUs (Intel Xeon).", "Together these used 6.0 vCPU-hours."]}}